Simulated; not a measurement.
{"formula": "La2GaSi2", "space_group": "Immm", "property": "optical response and colour of a metal", "method": {"name": "r²SCAN", "program": "dft", "known_error": "In our tests on 21 metals, its reflectance near 633 nm missed the measured one by 4 percentage points in the median, but by 19 to 28 in copper, TiN and AuAl₂, and in an earlier test by 38 in VN."}, "notes": ["The spectrum is that of independent particles, without local fields or spin–orbit coupling. The free electrons' damping isn't calculated, but taken as 0.1 eV. The transitions between bands are smeared by 0.1 eV, and their lifetimes, which would smooth peaks and dips, are left out.", "A reflectance is a flat surface's at normal incidence, and the colour is that of its mirror reflection in daylight. They and ε are means over polarisations. The film is free-standing and has that mean ε, and the sunlight is AM1.5G. The sphere is far smaller than the wavelength, and a value for a range is a mean over photon energy.", "r²SCAN misplaces the f levels of La, so the transitions from or to them are unreliable.", "The lowest plasmon is taken as the first energy at which ε₁ rises through zero with an ε₂ under 2, or under 5 if that zero is sharp. The strongest peak of energy loss can lie far higher. Over 8 eV ε₁ often grazes zero, so the plasmon can be many eV wide, and another zero could have counted. Its energy hasn't been tested against measurement."], "structure": {"cell": {"a": 4.292, "b": 5.921, "c": 9.335}, "sites": [["La", "4i", 0, 0, 0.2868], ["Ga", "2b", 0, 0.5, 0.5], ["Si", "4g", 0, 0.2975, 0]], "relaxed_in": "r²SCAN", "starting_structure": "a guess, made by putting other elements into a known structure and scaling its cell"}, "values": {"unscreened_plasma_energy_of_free_electrons_eV": 3.66, "least_unscreened_plasma_energy_over_polarisations_eV": 3.01, "polarisation_of_plasmon_and_onset": "along b", "lowest_plasmon_eV": 13.18, "interband_onset_eV": null, "reflectance_percent": {"450 nm": 52, "550 nm": 53, "633 nm": 57, "650 nm": 57}, "permittivity_at_633_nm": {"ε1": 0.51, "ε2": 26}, "interband_ε2": {"0.5 eV": 27, "0.75 eV": 31, "1 eV": 26, "1.25 eV": 24, "1.5 eV": 25, "2 eV": 24, "3 eV": 15, "5 eV": 9.2}, "colour_CIELAB": {"L*": 78, "a*": 3, "b*": 2, "C*": 3}, "sunlight_absorbed_by_an_opaque_piece_percent": 45, "daylight_through_a_10_nm_film_percent": 22, "width_of_hyperbolic_range_eV": 0.0, "absorption_of_a_small_sphere_in_water_um2_per_um3": {"400 to 700 nm": 13, "700 to 1350 nm": 4.5}, "mean_interband_ε2_from_800_to_2500_nm": 27}, "ground_state": {"method": "r²SCAN", "program": "dft", "energy_above_hull_meV_per_atom": 134, "magnetic_order": "none"}, "notes_on_the_results": {"notes": ["The free electrons' plasma energy is 3.66 eV (3.5 along a, 4.3 along b and 3.0 along c). The plasmon is given for light polarised along b, where the crystal conducts best. That polarisation's ε₁ first rises through zero at 0.64 eV, but with an ε₂ of 47 that is too damped to count as a plasmon. The lowest zero that is sharp, or has little loss, is the plasmon at 13.18 eV.", "For light polarised along b, the ε₂ of the transitions between bands is already over 1 at 0.3 eV, the lowest energy that is looked at, so no onset is given. A clear window, in which it stays under 1 just above the plasmon, is looked for only where the plasmon lies under 5 eV.", "At 633 nm, by axis, ε is 4.3 + 29i along a, −5.8 + 27i along b and 3.1 + 21i along c. Depending on the polarisation, it reflects 57% along a, 63% along b and 52% along c, a contrast of 11 points.", "The absorption of a small sphere of it in water has no strong, clear peak between 0.5 and 5 eV, but rises to 58 μm² per μm³ by 5 eV. The sphere's plasmon needs ε₁ near −3.5 and a small ε₂.", "From 1.59 eV to 4.19 eV, ε₁ is negative for one polarisation and positive for another, and that is the widest of several such stretches. But to count as hyperbolic it has to be larger in size than ε₂ in both, and no such range is 0.05 eV wide. Within that stretch it comes nearest at 2.84 eV, where ε is −3.2 + 17i along a, −6.6 + 17i along b and 5.2 + 14i along c.", "The remaining notes are on the crystal's structure and ground state.", "Another structure of this formula, one built by analogy with a form of La₂InSi₂, in space group Pbam, lies 49 meV per atom below the crystal."]}, "run_times": {"this_property": ["r²SCAN single point with independent-particle optics (5 atoms, 576 k-points, 288-point k-mesh for the optics, 80 bands, k·p interpolation between the k-points): 52 s on 4 vCPUs (AMD EPYC)."]}}